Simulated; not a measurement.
{"formula": "MnRh3Al2", "space_group": "P-3m1", "property": "electric field gradients and quadrupole couplings", "method": {"name": "r²SCAN", "program": "dft", "known_error": "In our tests on 74 crystals, none a known magnet or with a U, 83 quadrupole couplings lay typically 10% from the measured ones, but small ones can be far off, and in four salts with nearly degenerate d orbitals Fe's Mössbauer splittings were mostly 1.6 to 3 times too large."}, "notes": ["The gradients are for atoms at rest. Vzz is the tensor's principal value of largest size. A coupling is the size of eQVzz/h, for the isotope's tabulated quadrupole moment Q (Stone, IAEA, INDC(NDS)-0833, 2021). A site's number counts its element's sites in the structure's order.", "The gradients are those of the magnetic state, whose order, uneven filling of the orbitals or slight distortion can give a site a gradient or an asymmetry that the structure's symmetry forbids. Where it makes a site's atoms differ, the largest is given. An NQR line leaves out the hyperfine field of that order, which would split it.", "The remaining notes are on the crystal's structure and ground state.", "r²SCAN can give a metal moments that are too large, or that the real one lacks, and can choose the wrong order."], "caution": "Some of these results are doubtful; see the notes after them.", "values": {"sites": {"Mn": {"Vzz_1e21_V_per_m2": -0.22, "asymmetry": 0.0, "isotope": "55Mn", "quadrupole_coupling_size_MHz": 1.72, "highest_NQR_line_MHz": 0.516}, "Rh1": {"Vzz_1e21_V_per_m2": -1.32, "asymmetry": 0.0}, "Rh2": {"Vzz_1e21_V_per_m2": 1.24, "asymmetry": 0.0}, "Al": {"Vzz_1e21_V_per_m2": 0.22, "asymmetry": 0.0, "Vzz_axis": "along c (towards a neighbouring Rh)", "isotope": "27Al", "quadrupole_coupling_size_MHz": 0.778, "highest_NQR_line_MHz": 0.234}}}, "structure": {"cell": {"a": 4.234, "c": 5.205}, "sites": [["Mn", "1a", 0, 0, 0], ["Rh", "1b", 0, 0, 0.5], ["Rh", "2d", "1/3", "2/3", 0.1744], ["Al", "2d", "1/3", "2/3", 0.6727]], "relaxed_in": "r²SCAN", "starting_structure": "a guess, made by putting other elements into another crystal's structure, and relaxing or resizing it with learned potentials"}, "ground_state": {"method": "r²SCAN", "program": "dft", "energy_above_hull_meV_per_atom": 0, "magnetic_order": "ferromagnetic"}, "notes_on_the_results": {"notes": ["By Löwdin's projections, Al's p orbital along the axis of Vzz holds 0.76 electrons, and the two across it 0.77 each on average. These counts move charge from anions to cations, so they compare only between sites with like neighbours, and to about 0.03 electron. In our tests an imbalance of under 0.2 electron followed the gradient poorly.", "At Mn, Rh1 and Rh2, a coarser mesh of k-points may change the gradient by up to a quarter, or by 0.04 × 10²¹ V/m² where it is small."]}, "run_times": {"this_property": ["r²SCAN single point with electric field gradients, 2 runs (6 atoms, spin-polarised): 22 s (2,304 k-points) and 44 s (5,808 k-points) on 16 vCPUs (AMD EPYC).", "r²SCAN single point (6 atoms, 1,152 k-points, spin-polarised): 49 s on 4 vCPUs (AMD EPYC).", "Together these used 21 vCPU-minutes."]}}